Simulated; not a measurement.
{"formula": "Mg5Sn3", "space_group": "Cmmm", "property": "Mössbauer parameters", "of": {"nucleus": "119Sn"}, "method": {"name": "r²SCAN", "program": "dft", "known_error": "In our tests its isomer shifts missed 27 measured ones by 0.12 mm/s on average, and its splittings were typically a quarter off, and too large for tin(II)."}, "notes": ["The parameters are for atoms at rest. Velocities are for the γ ray of 23.87 keV. The splitting has the sign of eQVzz, for the excited level's tabulated quadrupole moment Q of −132 mb (Stone, IAEA, INDC(NDS)-0833, 2021). A site's number counts its element's sites in the structure's order.", "The isomer shift is against CaSnO₃ or SnO₂, from the density at the nucleus by a straight line that is fitted to the measured shifts of 27 sites. How well it ranks similar crystals hasn't been tested.", "Spin–orbit coupling is left out, which can move the gradients at and beside Sn. In our tests it moved some heavy elements' by next to nothing, and Bi's in Bi₂Se₃ by over half.", "The remaining notes are on the crystal's structure and ground state.", "r²SCAN puts grey tin, the reference for Sn, about 0.1 eV per atom too far below white tin, the metal (against the real difference in Mehl et al., arXiv:2010.07168). So a metal's formation energy can be about 0.1 eV too high for each Sn atom, as our fit to measured intermetallics also finds, with a wide scatter. That changes its energy above the hull only where elemental Sn is a competing phase."], "values": {"sites": {"Sn1": {"isomer_shift_mm_per_s": 2.1, "quadrupole_splitting_mm_per_s": 1.32, "Vzz_1e21_V_per_m2": -14.5, "asymmetry": 0.79, "Vzz_axis": "along c"}, "Sn2": {"isomer_shift_mm_per_s": 2.24, "quadrupole_splitting_mm_per_s": -1.41, "Vzz_1e21_V_per_m2": 16.9, "asymmetry": 0.21, "Vzz_axis": "along b"}}, "mean_isomer_shift_mm_per_s": 2.19}, "structure": {"cell": {"a": 7.881, "b": 10.293, "c": 4.64}, "sites": [["Mg", "2a", 0, 0, 0], ["Mg", "4e", 0.25, 0.25, 0], ["Mg", "4h", 0.2929, 0, 0.5], ["Sn", "2b", 0.5, 0, 0], ["Sn", "4j", 0, 0.182, 0.5]], "relaxed_in": "r²SCAN", "starting_structure": "a calculated one from the Alexandria database"}, "ground_state": {"method": "r²SCAN", "program": "dft", "energy_above_hull_meV_per_atom": 125, "magnetic_order": "none"}, "notes_on_the_results": {"notes": ["By Löwdin's projections, Sn1's valence shell holds 1.76 s and 4.15 p electrons, of which the p orbital along the axis of Vzz holds 1.45 electrons, and the two across it 1.35 each on average; Sn2's valence shell holds 1.81 s and 3.90 p electrons, of which the p orbital along the axis of Vzz holds 1.09 electrons, and the two across it 1.40 each on average. These counts move charge from anions to cations, so they compare only between sites with like neighbours, and to about 0.03 electron. In our tests such counts followed large changes of a gradient, but not always those of about 10%. In a few test crystals an s electron was worth about +3.6 mm/s of shift, and a p electron −0.4."]}, "run_times": {"this_property": ["r²SCAN single point with electric field gradients, 2 runs (8 atoms): 12 s (2,112 k-points) and 15 s (960 k-points) on 16 vCPUs (AMD EPYC).", "r²SCAN single point (8 atoms, 480 k-points): 23 s on 4 vCPUs (AMD EPYC).", "Together these used 8.7 vCPU-minutes."]}}